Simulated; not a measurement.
{"subject": "Diffusion of the O interstitial, at charge 0, along the (101) twin boundary of ZrO2 (monoclinic)", "series": ["Interstitials diffusing along the (101) twin boundary of ZrO2 (monoclinic), in which the moving element or its charge changes", "Diffusion of the O interstitial, at charge 0, along grain boundaries of ZrO2 (monoclinic), in which the boundary changes"], "method": "Plane-wave PAW r²SCAN, at a cutoff of 540 eV, with no spin–orbit coupling, zero-point energy, tunnelling or entropy. The periodic cell has 240 sites and one defect, 9.6 Å from its images. Its size is fixed, as are the atoms at its second boundary, 17.0 Å away. The perfect crystal's cell has 240 sites, and meshes that are about as dense. A learned potential proposed the defect's forms and the hops between them, some of several atoms at once, within about 4.5 Å of the boundary. An optimiser of ours then relaxed on r²SCAN's forces the forms that might be lowest, and the forms and saddles of the lowest routes, aiming at 0.03 eV/Å, on 2 k-points and with a Gaussian smearing of 0.01 eV. Those runs had no spin. For some lesser hop it found only a path that stays under the route's top, and no saddle. Hops in which atoms pass from site to site in a ring round the cell were left out. Each relaxed hop was traced from end to end, in steps that move no atom by more than about 0.7 Å, so a short one may have no points but its ends and its top. No frequencies were calculated. Each energy is a single point on 2 k-points, with a search for lower electronic states, extrapolated from a smearing of 0.01 eV. In the hybrids that search is the program's lighter one. The other methods are such single points on r²SCAN's deciding structures, on 2 k-points, scaled to their own volume of ZrO2: HSE06 (510 eV, lengths × 0.9964), DD-PBE0 (510 eV, lengths × 0.998) and PBEsol (510 eV, lengths × 0.9955). Lengths, charges and moments are r²SCAN's. DD-PBE0 is a dielectric-dependent hybrid, whose share of exact exchange, 0.206, is one over r²SCAN's electronic permittivity of the host. Levels are means over the k-points, counted from the perfect crystal's valence edge. One with little share near the defect is the host's. A route is a chain of hops that carries the defect on without end, at least partly along the named direction, and its migration barrier is its highest point over that defect's lowest form. Of the host's atoms only O was sent from site to site, so forms and routes with antisites weren't sought, though any that turned up count. They could raise or lower the barrier. The clean boundary has the crystal's composition, and a strongly bound defect may mean that a real one doesn't. Each migration barrier counts from the lowest state in its own cell, so where the boundary binds the mover it can have a higher one than the crystal and still carry more.", "known_errors": "In random cases with a gap, a second search, twice as hard and on another potential, changed the easiest direction's value by 0.14 eV on average (10% of the mean value), and by over 0.1 eV in 2 of 12, and the other direction's by 0.05 eV on average (3% of the mean value), and by over 0.1 eV in 1 of 10. In tests, mostly of metals' grain boundaries, a new search in a cell of about twice the area changed the easiest direction's value by 0.15 eV on average (8% of the mean value), and by over 0.1 eV in 7 of 12, and the other direction's by 0.13 eV on average (6% of the mean value), and by over 0.1 eV in 3 of 11. One ordered boundary or interface at 0 K isn't a real one, which is more disordered and has many routes.", "lab_check": "This sort missed its lab check, of migration barriers in oxides. The mean error of r²SCAN was 2.69 eV for 6 measured activation energies, none in HfO₂ (75% of their size, with all of ours too low). Differences between movers in one oxide were off by 2.33 eV, or 166% of their measured size. A measured one can include the cost of forming the defect, which a migration barrier doesn't.", "clean_boundary": {"method": "r²SCAN", "crystal": "monoclinic", "disorientation_deg": 180.0, "energy_J_m2": 0.55, "excess_volume_A": 0.1, "roomiest_hole_radius_A": 2.11, "roomiest_hole_radius_in_the_bulk_A": 2.04, "repeat_in_coincidence_cells": 1, "found_by": "A search of 7,972 trials on interatomic potentials, ranked by the learned PET-MAD, varied the grains' slide, the boundary's number of atoms and its repeat, at the crystal's composition. r²SCAN relaxed the lowest candidates, and this is the lowest of those that ended soundly, or the simplest that ties with it. Another form lies within 3% of its energy."}, "gap_of_the_perfect_crystal_eV": {"r²SCAN": 4.15, "HSE06": 5.25, "DD-PBE0": 5.58, "PBEsol": 3.64}, "in_the_perfect_crystal": [{"defect": "the O interstitial", "searched": {"PET-MAD": {"starts": 114, "forms": 6, "paths": 287}, "r²SCAN": {"forms": 4, "paths": 1, "further_tops_looked_at": 18}}, "forms": [{"form": "A", "O_atom_farthest_off_a_site": {"neighbours_A": {"O": [1.47]}, "next_atom_beyond_those_A": 2.2, "Voronoi_volume_A3": 10.9, "from_the_nearest_O_site_A": 0.78, "Bader_charge_e": -0.71}, "levels": {"r²SCAN": {"highest_filled": {"eV": 0.12, "share_near_the_defect": 0.51}, "lowest_empty": {"eV": 4.29, "share_near_the_defect": 0.05}}, "HSE06": {"highest_filled": {"eV": 0.08, "share_near_the_defect": 0.35}, "lowest_empty": {"eV": 5.41, "share_near_the_defect": 0.05}}}, "over_the_lowest_form_eV": {"r²SCAN": 0.0}}, {"form": "B", "O_atom_farthest_off_a_site": {"neighbours_A": {"O": [1.44]}, "next_atom_beyond_those_A": 2.1, "Voronoi_volume_A3": 10.3, "from_the_nearest_O_site_A": 1.09, "Bader_charge_e": -0.64}, "host_atoms_well_off_their_sites": 1, "levels": {"r²SCAN": {"highest_filled": {"eV": -0.03, "share_near_the_defect": 0.21}, "lowest_empty": {"eV": 4.23, "share_near_the_defect": 0.04}}}, "over_the_lowest_form_eV": {"r²SCAN": 0.84}}, {"form": "C", "O_atom_farthest_off_a_site": {"neighbours_A": {"O": [1.46]}, "next_atom_beyond_those_A": 2.11, "Voronoi_volume_A3": 9.9, "from_the_nearest_O_site_A": 0.85, "Bader_charge_e": -0.74}, "host_atoms_well_off_their_sites": 1, "levels": {"r²SCAN": {"highest_filled": {"eV": -0.02, "share_near_the_defect": 0.2}, "lowest_empty": {"eV": 4.22, "share_near_the_defect": 0.05}}}, "over_the_lowest_form_eV": {"r²SCAN": 1.01}}, {"form": "D", "O_atom_farthest_off_a_site": {"neighbours_A": {"O": [1.42]}, "next_atom_beyond_those_A": 2.17, "Voronoi_volume_A3": 10.2, "from_the_nearest_O_site_A": 0.86, "Bader_charge_e": -0.69}, "host_atoms_well_off_their_sites": 1, "levels": {"r²SCAN": {"highest_filled": {"eV": -0.07, "share_near_the_defect": 0.21}, "lowest_empty": {"eV": 4.19, "share_near_the_defect": 0.06}}}, "over_the_lowest_form_eV": {"r²SCAN": 1.03}}], "main_hops": [{"hop": 1, "between_forms": ["A", "A"], "atoms_that_move_A": [["O", 2.03]], "O_at_the_top": {"neighbours_A": {"O": [1.79, 1.89], "Zr": [2.05]}, "next_atom_beyond_those_A": 2.4, "Voronoi_volume_A3": 10.8, "Bader_charge_e": -0.68}, "levels": {"r²SCAN": {"highest_filled": {"eV": 0.08, "share_near_the_defect": 0.58}, "lowest_empty": {"eV": 2.75, "share_near_the_defect": 0.94}}, "HSE06": {"highest_filled": {"eV": 0.19, "share_near_the_defect": 0.73}, "lowest_empty": {"eV": 4.02, "share_near_the_defect": 0.93}}}, "top_over_its_two_ends_eV": {"r²SCAN": [0.95, 0.95]}, "top_over_the_lowest_form_eV": {"r²SCAN": 0.95}}], "lowest_route_in_any_direction": {"hops_in_a_repeat": 2, "repeat_A": 5.33, "highest_hop": 1, "migration_barrier_eV": {"r²SCAN": 0.95, "HSE06": 1.3, "DD-PBE0": 1.23, "PBEsol": 0.81}}}], "at_the_boundary": [{"defect": "the O interstitial", "searched": {"PET-MAD": {"starts": 218, "forms": 61, "paths": 3820}, "r²SCAN": {"forms": 38, "paths": 42, "further_tops_looked_at": 41}}, "forms": [{"form": "A", "O_atom_farthest_off_a_site": {"height_A": 0.96, "neighbours_A": {"O": [1.47]}, "next_atom_beyond_those_A": 2.21, "Voronoi_volume_A3": 11.2, "from_the_nearest_O_site_A": 0.96, "Bader_charge_e": -0.72}, "host_atoms_well_off_their_sites": 1, "levels": {"r²SCAN": {"highest_filled": {"eV": -0.08, "share_near_the_defect": 0.01}, "lowest_empty": {"eV": 4.19, "share_near_the_defect": 0.43}}, "HSE06": {"highest_filled": {"eV": -0.09, "share_near_the_defect": 0.0}, "lowest_empty": {"eV": 5.39, "share_near_the_defect": 0.21}}}, "over_the_lowest_form_eV": {"r²SCAN": 0.0}}, {"form": "B", "O_atom_farthest_off_a_site": {"height_A": 1.14, "neighbours_A": {"O": [1.47]}, "next_atom_beyond_those_A": 2.1, "Voronoi_volume_A3": 12.2, "from_the_nearest_O_site_A": 0.96, "Bader_charge_e": -0.71}, "host_atoms_well_off_their_sites": 2, "levels": {"r²SCAN": {"highest_filled": {"eV": 0.27, "share_near_the_defect": 0.88}, "lowest_empty": {"eV": 4.31, "share_near_the_defect": 0.06}}, "HSE06": {"highest_filled": {"eV": 0.15, "share_near_the_defect": 0.84}, "lowest_empty": {"eV": 5.44, "share_near_the_defect": 0.05}}}, "over_the_lowest_form_eV": {"r²SCAN": 0.02}}, {"form": "C", "O_atom_farthest_off_a_site": {"height_A": 1.21, "neighbours_A": {"O": [1.47]}, "next_atom_beyond_those_A": 2.21, "Voronoi_volume_A3": 11.7, "from_the_nearest_O_site_A": 0.88, "Bader_charge_e": -0.7}, "host_atoms_well_off_their_sites": 1, "levels": {"r²SCAN": {"highest_filled": {"eV": 0.27, "share_near_the_defect": 0.84}, "lowest_empty": {"eV": 4.32, "share_near_the_defect": 0.11}}}, "over_the_lowest_form_eV": {"r²SCAN": 0.02}}, {"form": "D", "O_atom_farthest_off_a_site": {"height_A": 1.96, "neighbours_A": {"O": [1.48]}, "next_atom_beyond_those_A": 2.18, "Voronoi_volume_A3": 11.1, "from_the_nearest_O_site_A": 0.89, "Bader_charge_e": -0.68}, "host_atoms_well_off_their_sites": 2, "levels": {"r²SCAN": {"highest_filled": {"eV": -0.02, "share_near_the_defect": 0.42}, "lowest_empty": {"eV": 4.22, "share_near_the_defect": 0.51}}}, "over_the_lowest_form_eV": {"r²SCAN": 0.07}}, {"form": "E", "O_atom_farthest_off_a_site": {"height_A": 1.15, "neighbours_A": {"O": [1.47]}, "next_atom_beyond_those_A": 2.1, "Voronoi_volume_A3": 12.1, "from_the_nearest_O_site_A": 0.95, "Bader_charge_e": -0.72}, "host_atoms_well_off_their_sites": 2, "levels": {"r²SCAN": {"highest_filled": {"eV": 0.27, "share_near_the_defect": 0.89}, "lowest_empty": {"eV": 4.3, "share_near_the_defect": 0.1}}}, "over_the_lowest_form_eV": {"r²SCAN": 0.09}}, {"form": "F", "O_atom_farthest_off_a_site": {"height_A": 0.48, "neighbours_A": {"O": [1.46]}, "next_atom_beyond_those_A": 2.17, "Voronoi_volume_A3": 11.2, "from_the_nearest_O_site_A": 0.96, "Bader_charge_e": -0.71}, "host_atoms_well_off_their_sites": 1, "levels": {"r²SCAN": {"highest_filled": {"eV": 0.01, "share_near_the_defect": 0.48}, "lowest_empty": {"eV": 4.24, "share_near_the_defect": 0.41}}}, "over_the_lowest_form_eV": {"r²SCAN": 0.1}}, {"form": "G", "O_atom_farthest_off_a_site": {"height_A": 3.19, "neighbours_A": {"O": [1.46]}, "next_atom_beyond_those_A": 2.24, "Voronoi_volume_A3": 10.7, "from_the_nearest_O_site_A": 1.16, "Bader_charge_e": -0.71}, "host_atoms_well_off_their_sites": 1, "levels": {"r²SCAN": {"highest_filled": {"eV": 0.0, "share_near_the_defect": 0.51}, "lowest_empty": {"eV": 4.24, "share_near_the_defect": 0.54}}}, "over_the_lowest_form_eV": {"r²SCAN": 0.12}}, {"form": "H", "O_atom_farthest_off_a_site": {"height_A": 1.42, "neighbours_A": {"O": [1.47]}, "next_atom_beyond_those_A": 2.2, "Voronoi_volume_A3": 11.0, "from_the_nearest_O_site_A": 1.08, "Bader_charge_e": -0.68}, "host_atoms_well_off_their_sites": 1, "levels": {"r²SCAN": {"highest_filled": {"eV": 0.03, "share_near_the_defect": 0.47}, "lowest_empty": {"eV": 4.19, "share_near_the_defect": 0.57}}}, "over_the_lowest_form_eV": {"r²SCAN": 0.12}}, {"form": "I", "O_atom_farthest_off_a_site": {"height_A": 4.8, "neighbours_A": {"O": [1.47]}, "next_atom_beyond_those_A": 2.2, "Voronoi_volume_A3": 11.0, "from_the_nearest_O_site_A": 1.35, "Bader_charge_e": -0.68}, "host_atoms_well_off_their_sites": 2, "levels": {"r²SCAN": {"highest_filled": {"eV": 0.05, "share_near_the_defect": 0.48}, "lowest_empty": {"eV": 4.19, "share_near_the_defect": 0.58}}}, "over_the_lowest_form_eV": {"r²SCAN": 0.14}}, {"form": "J", "O_atom_farthest_off_a_site": {"height_A": 1.15, "neighbours_A": {"O": [1.47]}, "next_atom_beyond_those_A": 2.1, "Voronoi_volume_A3": 12.1, "from_the_nearest_O_site_A": 0.94, "Bader_charge_e": -0.71}, "host_atoms_well_off_their_sites": 2, "levels": {"r²SCAN": {"highest_filled": {"eV": 0.3, "share_near_the_defect": 0.87}, "lowest_empty": {"eV": 4.33, "share_near_the_defect": 0.15}}}, "over_the_lowest_form_eV": {"r²SCAN": 0.18}}, {"form": "K", "O_atom_farthest_off_a_site": {"height_A": 3.22, "neighbours_A": {"O": [1.48]}, "next_atom_beyond_those_A": 2.17, "Voronoi_volume_A3": 11.2, "from_the_nearest_O_site_A": 1.16, "Bader_charge_e": -0.67}, "host_atoms_well_off_their_sites": 1, "levels": {"r²SCAN": {"highest_filled": {"eV": -0.01, "share_near_the_defect": 0.39}, "lowest_empty": {"eV": 4.3, "share_near_the_defect": 0.22}}}, "over_the_lowest_form_eV": {"r²SCAN": 0.21}}, {"form": "L", "O_atom_farthest_off_a_site": {"height_A": 3.0, "neighbours_A": {"O": [1.47]}, "next_atom_beyond_those_A": 2.28, "Voronoi_volume_A3": 10.6, "from_the_nearest_O_site_A": 1.07, "Bader_charge_e": -0.72}, "host_atoms_well_off_their_sites": 1, "levels": {"r²SCAN": {"highest_filled": {"eV": 0.04, "share_near_the_defect": 0.39}, "lowest_empty": {"eV": 4.29, "share_near_the_defect": 0.34}}}, "over_the_lowest_form_eV": {"r²SCAN": 0.43}}], "main_hops": [{"hop": 1, "between_forms": ["H", "C"], "atoms_that_move_A": [["O", 0.71]], "O_at_the_top": {"height_A": 0.35, "neighbours_A": {"Zr": [2.09, 2.11, 2.28], "O": [2.48, 2.61]}, "next_atom_beyond_those_A": 2.67, "Voronoi_volume_A3": 12.9, "Bader_charge_e": -1.35}, "levels": {"r²SCAN": {"highest_filled": {"eV": 0.01, "share_near_the_defect": 0.53}, "lowest_empty": {"eV": 4.19, "share_near_the_defect": 0.64}}}, "top_over_its_two_ends_eV": {"r²SCAN": [0.05, 0.15]}, "top_over_the_lowest_form_eV": {"r²SCAN": 0.17}}, {"hop": 2, "between_forms": ["E", "F"], "atoms_that_move_A": [["O", 1.45]], "O_at_the_top": {"height_A": 0.54, "neighbours_A": {"O": [1.83, 1.9], "Zr": [2.04, 2.26]}, "next_atom_beyond_those_A": 2.63, "Voronoi_volume_A3": 11.2, "Bader_charge_e": -0.69}, "levels": {"r²SCAN": {"highest_filled": {"eV": 0.04, "share_near_the_defect": 0.63}, "lowest_empty": {"eV": 2.57, "share_near_the_defect": 0.95}}}, "top_over_its_two_ends_eV": {"r²SCAN": [0.94, 0.92]}, "top_over_the_lowest_form_eV": {"r²SCAN": 1.03}}, {"hop": 3, "between_forms": ["F", "C"], "atoms_that_move_A": [["O", 2.31], ["O", 0.81]], "O_at_the_top": {"height_A": 0.55, "neighbours_A": {"O": [1.83, 1.9], "Zr": [2.04, 2.26]}, "next_atom_beyond_those_A": 2.63, "Voronoi_volume_A3": 11.2, "Bader_charge_e": -0.69}, "levels": {"r²SCAN": {"highest_filled": {"eV": 0.05, "share_near_the_defect": 0.66}, "lowest_empty": {"eV": 2.61, "share_near_the_defect": 0.97}}, "HSE06": {"highest_filled": {"eV": 0.17, "share_near_the_defect": 0.8}, "lowest_empty": {"eV": 3.85, "share_near_the_defect": 0.97}}}, "top_over_its_two_ends_eV": {"r²SCAN": [0.93, 1.01]}, "top_over_the_lowest_form_eV": {"r²SCAN": 1.03}}, {"hop": 4, "between_forms": ["E", "H"], "atoms_that_move_A": [["O", 1.65], ["O", 1.6]], "O_at_the_top": {"height_A": 0.54, "neighbours_A": {"O": [1.84, 1.9], "Zr": [2.04, 2.26]}, "next_atom_beyond_those_A": 2.62, "Voronoi_volume_A3": 11.2, "Bader_charge_e": -0.69}, "levels": {"r²SCAN": {"highest_filled": {"eV": 0.05, "share_near_the_defect": 0.66}, "lowest_empty": {"eV": 2.56, "share_near_the_defect": 0.96}}, "HSE06": {"highest_filled": {"eV": 0.17, "share_near_the_defect": 0.79}, "lowest_empty": {"eV": 3.81, "share_near_the_defect": 0.95}}}, "top_over_its_two_ends_eV": {"r²SCAN": [0.94, 0.91]}, "top_over_the_lowest_form_eV": {"r²SCAN": 1.03}}, {"hop": 5, "between_forms": ["G", "C"], "atoms_that_move_A": [["O", 1.47]], "O_at_the_top": {"height_A": 2.82, "neighbours_A": {"O": [1.83, 1.9], "Zr": [2.04, 2.25]}, "next_atom_beyond_those_A": 2.62, "Voronoi_volume_A3": 11.2, "Bader_charge_e": -0.69}, "levels": {"r²SCAN": {"highest_filled": {"eV": 0.05, "share_near_the_defect": 0.5}, "lowest_empty": {"eV": 2.62, "share_near_the_defect": 0.93}}}, "top_over_its_two_ends_eV": {"r²SCAN": [0.93, 1.03]}, "top_over_the_lowest_form_eV": {"r²SCAN": 1.05}}, {"hop": 6, "between_forms": ["H", "C"], "atoms_that_move_A": [["O", 2.26], ["O", 1.93]], "O_at_the_top": {"height_A": 0.03, "neighbours_A": {"O": [1.84, 2.47, 2.54, 2.55, 2.56], "Zr": [2.18, 2.26, 2.31, 2.53]}, "next_atom_beyond_those_A": 2.91, "Voronoi_volume_A3": 11.3, "Bader_charge_e": -1.06}, "levels": {"r²SCAN": {"highest_filled": {"eV": 0.06, "share_near_the_defect": 0.68}, "lowest_empty": {"eV": 2.49, "share_near_the_defect": 0.96}}}, "top_over_its_two_ends_eV": {"r²SCAN": [1.13, 1.23]}, "top_over_the_lowest_form_eV": {"r²SCAN": 1.25}}, {"hop": 7, "between_forms": ["E", "L"], "atoms_that_move_A": [["O", 1.72]], "O_at_the_top": {"height_A": 2.31, "neighbours_A": {"O": [1.88, 1.9], "Zr": [2.05, 2.28]}, "next_atom_beyond_those_A": 2.59, "Voronoi_volume_A3": 10.7, "Bader_charge_e": -0.69}, "levels": {"r²SCAN": {"highest_filled": {"eV": -0.04, "share_near_the_defect": 0.16}, "lowest_empty": {"eV": 2.02, "share_near_the_defect": 0.93}}, "HSE06": {"highest_filled": {"eV": 0.01, "share_near_the_defect": 0.43}, "lowest_empty": {"eV": 3.29, "share_near_the_defect": 0.93}}}, "top_over_its_two_ends_eV": {"r²SCAN": [1.27, 0.93]}, "top_over_the_lowest_form_eV": {"r²SCAN": 1.36}}], "lowest_route_along_[010]": {"hops_in_a_repeat": 6, "repeat_A": {"[010]": 5.23, "[-101]": 0.0}, "highest_hop": 7, "migration_barrier_eV": {"r²SCAN": 1.36, "HSE06": 1.76, "DD-PBE0": 1.69, "PBEsol": 1.16}}, "lowest_route_along_[-101]": {"hops_in_a_repeat": 8, "repeat_A": {"[010]": 0.0, "[-101]": 8.0}, "highest_hop": 4, "migration_barrier_eV": {"r²SCAN": 1.03, "HSE06": 1.39, "DD-PBE0": 1.32, "PBEsol": 0.88}}}], "result": {"in the perfect crystal": {"migration_barrier_eV": {"r²SCAN": 0.95, "HSE06": 1.3, "DD-PBE0": 1.23, "PBEsol": 0.81}}, "along [010]": {"migration_barrier_eV": {"r²SCAN": 1.36, "HSE06": 1.76, "DD-PBE0": 1.69, "PBEsol": 1.16}}, "along [-101]": {"migration_barrier_eV": {"r²SCAN": 1.03, "HSE06": 1.39, "DD-PBE0": 1.32, "PBEsol": 0.88}}, "segregation_energy_eV_negative_if_bound": {"r²SCAN": -0.49, "HSE06": -0.52, "DD-PBE0": -0.53, "PBEsol": -0.43}, "easiest_top_over_the_lowest_state_in_the_perfect_crystal_eV": {"r²SCAN": 0.54, "HSE06": 0.87, "DD-PBE0": 0.79, "PBEsol": 0.45}, "easiest_direction_less_the_perfect_crystal_eV": {"r²SCAN": 0.08, "HSE06": 0.09, "DD-PBE0": 0.1, "PBEsol": 0.07}, "agreement": "The methods agree on the sign. In r²SCAN, HSE06, DD-PBE0 and PBEsol the migration barrier is higher along the boundary. They span 0.03 eV, or 30% of the largest.", "with_the_segregation_energy_counted": {"about": "That difference plus the segregation energy is the change in the activation energy of the flux that this defect carries, while it's dilute and in equilibrium with the perfect crystal. A strongly bound one soon fills its sites, and then gains less. Another defect may carry more.", "easiest_direction_less_the_perfect_crystal_eV": {"r²SCAN": -0.41, "HSE06": -0.43, "DD-PBE0": -0.44, "PBEsol": -0.36}, "agreement": "The methods agree on the sign. In r²SCAN, HSE06, DD-PBE0 and PBEsol that flux has a lower activation energy along the boundary. They span 0.08 eV, or 18% of the largest."}, "log10_rates": {"about": "The common logarithm of (kT/h) exp(−E/kT), per second, with that migration barrier as E. The prefactor is assumed, and entropies and correlation are left out, so it may be off by a few powers of ten. It's for a defect that is already there.", "at_400_C": {"easiest direction": {"r²SCAN": 5.4, "HSE06": 2.7, "DD-PBE0": 3.3, "PBEsol": 6.6, "spread": 3.9}, "perfect crystal": {"r²SCAN": 6.0, "HSE06": 3.4, "DD-PBE0": 3.9, "PBEsol": 7.1, "spread": 3.7}}, "at_1000_C": {"easiest direction": {"r²SCAN": 9.3, "HSE06": 7.9, "DD-PBE0": 8.2, "PBEsol": 9.9, "spread": 2.0}, "perfect crystal": {"r²SCAN": 9.7, "HSE06": 8.3, "DD-PBE0": 8.6, "PBEsol": 10.2, "spread": 1.9}}}}, "structures": {"of": "the O interstitial, at the boundary, relaxed in r²SCAN", "cell_A": [[5.2251, 7.9967, 0.0], [-5.2251, 7.9967, 0.0], [0.0, 0.0, 34.0947]], "boundary_at_z_A": 17.05, "symbols": "Zr Zr Zr Zr Zr Zr Zr Zr Zr Zr Zr Zr O O O O O O O O O O O O O O O O O O O O O O O O Zr Zr Zr Zr Zr Zr Zr Zr Zr Zr Zr Zr Zr Zr Zr Zr Zr Zr Zr Zr Zr Zr Zr Zr Zr Zr Zr Zr Zr Zr Zr Zr Zr Zr Zr Zr Zr Zr Zr Zr Zr Zr Zr Zr Zr Zr Zr Zr Zr Zr Zr Zr Zr Zr Zr Zr Zr Zr Zr Zr Zr Zr Zr Zr Zr Zr Zr Zr O O O O O O O O O O O O O O O O O O O O O O O O O O O O O O O O O O O O O O O O O O O O O O O O O O O O O O O O O O O O O O O O O O O O O O O O O O O O O O O O O O O O O O O O O O O O O O O O O O O O O O O O O O O O O O O O O O O O O O O O O O O O O O O O O O O O O O O O O", "lowest_form_A": [[2.74, 4.02, 0.12], [0.2, 1.5, 1.65], [5.03, 6.0, 1.75], [5.03, 2.01, 32.34], [0.2, 5.5, 32.44], [2.74, 0.02, 33.97], [2.74, 12.02, 0.12], [0.2, 9.49, 1.65], [5.03, 14.0, 1.75], [5.03, 10.0, 32.34], [0.2, 13.49, 32.44], [2.74, 8.02, 33.97], [3.88, 2.02, 0.19], [1.08, 5.23, 0.31], [1.61, 2.96, 1.52], [3.98, 7.84, 1.58], [1.39, 7.75, 1.84], [3.68, 4.44, 1.92], [3.68, 0.44, 32.18], [1.39, 3.75, 32.26], [3.98, 3.84, 32.52], [1.61, 6.96, 32.58], [1.08, 1.23, 33.79], [3.88, 6.02, 33.91], [3.88, 10.02, 0.19], [1.08, 13.23, 0.31], [1.61, 10.96, 1.52], [3.98, 15.84, 1.58], [1.39, 15.74, 1.84], [3.68, 12.43, 1.92], [3.68, 8.44, 32.18], [1.39, 11.75, 32.26], [3.98, 11.84, 32.52], [1.61, 14.95, 32.58], [1.08, 9.23, 33.79], [3.88, 14.02, 33.91], [2.39, 3.52, 3.38], [2.83, 0.05, 3.47], [0.23, 5.59, 5.06], [5.01, 2.11, 5.16], [2.39, 7.64, 6.76], [2.84, 4.18, 6.85], [0.23, 1.7, 8.45], [5.01, 6.23, 8.54], [2.4, 3.76, 10.14], [2.84, 0.29, 10.23], [0.24, 5.82, 11.83], [5.0, 2.35, 11.91], [2.41, 7.87, 13.52], [2.85, 4.41, 13.61], [0.21, 1.93, 15.2], [5.05, 6.45, 15.35], [2.47, 3.99, 16.89], [2.84, 8.44, 17.02], [5.12, 2.57, 18.71], [0.38, 6.11, 18.74], [2.83, 0.44, 20.44], [2.43, 3.95, 20.58], [5.04, 6.41, 22.11], [0.17, 1.9, 22.26], [2.82, 4.36, 23.85], [2.39, 7.83, 23.94], [4.99, 2.28, 25.56], [0.22, 5.77, 25.63], [2.84, 0.21, 27.24], [2.38, 3.69, 27.33], [5.0, 6.13, 28.94], [0.22, 1.62, 29.04], [2.83, 4.06, 30.63], [2.39, 7.53, 30.71], [2.39, 11.52, 3.38], [2.83, 8.05, 3.47], [0.23, 13.59, 5.05], [5.01, 10.11, 5.16], [2.39, 15.64, 6.76], [2.84, 12.17, 6.85], [0.23, 9.7, 8.45], [5.01, 14.23, 8.54], [2.4, 11.76, 10.13], [2.85, 8.29, 10.23], [0.23, 13.82, 11.83], [5.01, 10.34, 11.91], [2.42, 15.86, 13.52], [2.86, 12.42, 13.58], [0.19, 9.91, 15.19], [5.08, 14.44, 15.38], [2.38, 11.94, 16.79], [2.85, 16.45, 17.02], [5.14, 10.56, 18.69], [0.34, 14.06, 18.74], [2.82, 8.42, 20.46], [2.36, 11.91, 20.68], [5.05, 14.41, 22.08], [0.16, 9.89, 22.27], [2.84, 12.37, 23.89], [2.39, 15.83, 23.94], [4.99, 10.28, 25.56], [0.21, 13.76, 25.63], [2.84, 8.21, 27.24], [2.38, 11.68, 27.34], [5.0, 14.13, 28.94], [0.22, 9.61, 29.04], [2.83, 12.06, 30.63], [2.39, 15.53, 30.71], [1.04, 5.04, 3.15], [3.94, 1.89, 3.18], [1.27, 1.7, 3.68], [4.24, 6.56, 3.7], [1.65, 7.04, 4.83], [3.91, 3.94, 4.86], [1.35, 3.76, 5.35], [3.54, 0.7, 5.39], [0.92, 1.05, 6.53], [3.96, 6.01, 6.56], [1.28, 5.81, 7.04], [4.33, 2.79, 7.09], [1.73, 3.09, 8.2], [3.89, 0.07, 8.25], [1.35, 7.86, 8.74], [3.51, 4.86, 8.78], [0.9, 5.13, 9.89], [3.96, 2.13, 9.94], [1.28, 1.92, 10.43], [4.35, 6.91, 10.47], [1.74, 7.19, 11.58], [3.89, 4.19, 11.62], [1.35, 3.99, 12.13], [3.53, 0.94, 12.15], [0.94, 1.28, 13.28], [3.97, 6.21, 13.32], [1.3, 6.05, 13.82], [4.26, 2.96, 13.82], [1.63, 3.44, 15.03], [3.91, 0.24, 15.04], [1.35, 0.12, 15.52], [3.66, 4.99, 15.55], [3.9, 2.37, 16.61], [1.19, 5.66, 16.73], [1.26, 2.13, 17.19], [4.29, 7.04, 17.31], [3.61, 1.26, 18.74], [1.47, 4.2, 18.73], [4.05, 4.28, 18.71], [1.72, 7.63, 18.72], [4.27, 7.02, 20.15], [1.2, 2.11, 20.24], [3.85, 2.34, 20.88], [1.19, 5.66, 20.73], [3.65, 4.94, 21.91], [1.33, 0.1, 21.94], [3.89, 0.2, 22.42], [1.57, 3.43, 22.42], [4.21, 2.89, 23.65], [1.28, 6.01, 23.64], [3.94, 6.15, 24.14], [0.94, 1.26, 24.17], [3.54, 0.85, 25.32], [1.33, 3.93, 25.33], [3.88, 4.12, 25.85], [1.68, 7.17, 25.87], [4.29, 6.8, 27.01], [1.27, 1.86, 27.05], [3.94, 2.04, 27.54], [0.93, 5.11, 27.56], [3.55, 4.71, 28.71], [1.34, 7.78, 28.74], [3.9, 7.96, 29.23], [1.64, 3.08, 29.26], [4.22, 2.57, 30.4], [1.27, 5.72, 30.42], [3.94, 5.9, 30.92], [1.04, 1.06, 30.95], [1.04, 13.03, 3.15], [3.94, 9.89, 3.18], [1.27, 9.7, 3.68], [4.24, 14.56, 3.7], [1.65, 15.04, 4.83], [3.91, 11.94, 4.86], [1.35, 11.75, 5.35], [3.54, 8.7, 5.39], [0.92, 9.05, 6.53], [3.96, 14.01, 6.56], [1.28, 13.81, 7.04], [4.33, 10.79, 7.09], [1.72, 11.09, 8.2], [3.89, 8.07, 8.25], [1.35, 15.86, 8.74], [3.51, 12.85, 8.78], [0.9, 13.13, 9.89], [3.96, 10.12, 9.94], [1.28, 9.92, 10.42], [4.35, 14.9, 10.47], [1.73, 15.19, 11.59], [3.9, 12.18, 11.62], [1.35, 11.98, 12.11], [3.54, 8.94, 12.16], [0.92, 9.27, 13.26], [3.97, 14.23, 13.31], [1.3, 14.05, 13.82], [4.28, 10.97, 13.82], [1.61, 11.41, 14.94], [3.91, 8.22, 15.03], [1.36, 8.13, 15.49], [3.63, 13.0, 15.52], [3.88, 10.29, 16.56], [1.07, 13.55, 16.73], [1.22, 10.12, 17.16], [4.33, 15.08, 17.29], [3.59, 9.32, 18.75], [1.56, 12.15, 18.73], [4.19, 12.43, 18.01], [1.73, 15.56, 18.72], [4.3, 15.05, 20.16], [1.18, 10.1, 20.3], [3.8, 10.26, 20.97], [1.06, 13.54, 20.72], [3.62, 12.95, 21.94], [1.33, 8.11, 21.98], [3.89, 8.16, 22.44], [1.56, 11.4, 22.52], [4.24, 10.91, 23.66], [1.28, 14.01, 23.64], [3.95, 14.18, 24.16], [0.92, 9.25, 24.2], [3.55, 8.85, 25.32], [1.33, 11.93, 25.35], [3.88, 12.12, 25.86], [1.68, 15.17, 25.87], [4.3, 14.79, 27.01], [1.27, 9.86, 27.05], [3.94, 10.04, 27.54], [0.93, 13.11, 27.56], [3.55, 12.7, 28.71], [1.34, 15.78, 28.74], [3.9, 15.96, 29.23], [1.63, 11.08, 29.26], [4.23, 10.56, 30.4], [1.27, 13.71, 30.42], [3.94, 13.9, 30.92], [1.04, 9.05, 30.95], [-1.03, 4.38, 19.47]], "top_of_the_easiest_route_A": [[2.74, 4.02, 0.12], [0.2, 1.5, 1.65], [5.03, 6.0, 1.75], [5.03, 2.01, 32.34], [0.2, 5.5, 32.44], [2.74, 0.02, 33.97], [2.74, 12.02, 0.12], [0.2, 9.49, 1.65], [5.03, 14.0, 1.75], [5.03, 10.0, 32.34], [0.2, 13.49, 32.44], [2.74, 8.02, 33.97], [3.88, 2.02, 0.19], [1.08, 5.23, 0.31], [1.61, 2.96, 1.52], [3.98, 7.84, 1.58], [1.39, 7.75, 1.84], [3.68, 4.44, 1.92], [3.68, 0.44, 32.18], [1.39, 3.75, 32.26], [3.98, 3.84, 32.52], [1.61, 6.96, 32.58], [1.08, 1.23, 33.79], [3.88, 6.02, 33.91], [3.88, 10.02, 0.19], [1.08, 13.23, 0.31], [1.61, 10.96, 1.52], [3.98, 15.84, 1.58], [1.39, 15.74, 1.84], [3.68, 12.43, 1.92], [3.68, 8.44, 32.18], [1.39, 11.75, 32.26], [3.98, 11.84, 32.52], [1.61, 14.95, 32.58], [1.08, 9.23, 33.79], [3.88, 14.02, 33.91], [2.39, 3.52, 3.39], [2.83, 0.05, 3.47], [0.22, 5.59, 5.06], [5.0, 2.11, 5.17], [2.38, 7.65, 6.77], [2.83, 4.18, 6.86], [0.22, 1.71, 8.46], [5.0, 6.24, 8.56], [2.38, 3.76, 10.15], [2.83, 0.29, 10.25], [0.22, 5.81, 11.84], [5.0, 2.35, 11.93], [2.39, 7.86, 13.54], [2.83, 4.4, 13.64], [0.21, 1.94, 15.24], [5.03, 6.46, 15.38], [2.47, 3.94, 16.94], [2.78, 8.38, 17.04], [5.1, 2.55, 18.74], [0.15, 5.98, 18.76], [2.82, 0.44, 20.45], [2.42, 3.95, 20.54], [5.04, 6.41, 22.09], [0.22, 1.91, 22.24], [2.85, 4.36, 23.83], [2.4, 7.83, 23.94], [5.0, 2.28, 25.54], [0.23, 5.76, 25.62], [2.85, 0.21, 27.23], [2.39, 3.69, 27.32], [5.01, 6.13, 28.92], [0.23, 1.62, 29.03], [2.83, 4.06, 30.62], [2.39, 7.53, 30.7], [2.39, 11.52, 3.39], [2.83, 8.05, 3.47], [0.22, 13.59, 5.06], [5.0, 10.11, 5.17], [2.38, 15.64, 6.77], [2.83, 12.18, 6.86], [0.22, 9.7, 8.46], [5.0, 14.23, 8.55], [2.38, 11.76, 10.15], [2.83, 8.29, 10.25], [0.2, 13.81, 11.86], [4.99, 10.34, 11.94], [2.36, 15.87, 13.53], [2.82, 12.4, 13.62], [0.2, 9.92, 15.22], [4.97, 14.45, 15.29], [2.43, 11.95, 16.9], [2.82, 16.43, 17.02], [5.08, 10.54, 18.7], [0.32, 14.09, 18.72], [2.87, 8.47, 20.49], [2.42, 11.96, 20.56], [5.04, 14.4, 22.1], [0.21, 9.9, 22.24], [2.85, 12.36, 23.84], [2.4, 15.82, 23.93], [5.0, 10.28, 25.54], [0.23, 13.76, 25.62], [2.85, 8.21, 27.23], [2.39, 11.69, 27.32], [5.01, 14.13, 28.93], [0.23, 9.61, 29.03], [2.83, 12.06, 30.62], [2.39, 15.53, 30.7], [1.03, 5.04, 3.15], [3.94, 1.89, 3.18], [1.27, 1.7, 3.68], [4.23, 6.56, 3.7], [1.65, 7.05, 4.84], [3.9, 3.94, 4.87], [1.34, 3.76, 5.36], [3.54, 0.7, 5.4], [0.91, 1.06, 6.54], [3.94, 6.01, 6.57], [1.27, 5.82, 7.05], [4.32, 2.79, 7.1], [1.71, 3.09, 8.22], [3.88, 0.07, 8.26], [1.34, 7.86, 8.75], [3.49, 4.86, 8.8], [0.88, 5.13, 9.91], [3.95, 2.13, 9.96], [1.26, 1.92, 10.44], [4.34, 6.92, 10.49], [1.73, 7.18, 11.6], [3.87, 4.19, 11.65], [1.34, 3.97, 12.14], [3.48, 0.98, 12.19], [0.85, 1.23, 13.29], [3.95, 6.23, 13.36], [1.26, 6.02, 13.82], [4.33, 3.03, 13.86], [1.76, 3.25, 15.0], [3.85, 0.28, 15.06], [1.31, 0.09, 15.52], [3.55, 5.06, 15.6], [3.95, 2.38, 16.67], [1.58, 7.72, 18.91], [1.29, 2.07, 17.23], [4.36, 7.1, 17.31], [3.69, 1.13, 18.73], [1.31, 4.13, 18.74], [3.89, 4.22, 18.74], [1.75, 6.45, 17.59], [4.23, 6.98, 20.16], [1.27, 2.07, 20.24], [3.92, 2.35, 20.82], [1.06, 5.53, 20.73], [3.63, 4.95, 21.88], [1.33, 0.08, 21.95], [3.89, 0.22, 22.4], [1.63, 3.38, 22.43], [4.26, 2.91, 23.62], [1.29, 6.0, 23.63], [3.96, 6.16, 24.12], [0.96, 1.27, 24.17], [3.57, 0.85, 25.3], [1.34, 3.93, 25.32], [3.89, 4.11, 25.83], [1.68, 7.18, 25.86], [4.3, 6.79, 27.0], [1.28, 1.86, 27.04], [3.95, 2.04, 27.52], [0.94, 5.11, 27.54], [3.56, 4.7, 28.7], [1.35, 7.79, 28.73], [3.9, 7.96, 29.22], [1.64, 3.08, 29.25], [4.23, 2.56, 30.39], [1.28, 5.72, 30.41], [3.94, 5.9, 30.91], [1.04, 1.06, 30.94], [1.03, 13.03, 3.15], [3.94, 9.89, 3.18], [1.27, 9.7, 3.68], [4.23, 14.56, 3.7], [1.65, 15.04, 4.84], [3.9, 11.94, 4.87], [1.34, 11.76, 5.36], [3.54, 8.7, 5.4], [0.91, 9.05, 6.54], [3.95, 14.01, 6.57], [1.27, 13.81, 7.05], [4.32, 10.79, 7.1], [1.71, 11.09, 8.22], [3.88, 8.07, 8.26], [1.34, 15.86, 8.75], [3.49, 12.86, 8.8], [0.87, 13.13, 9.91], [3.95, 10.13, 9.96], [1.26, 9.92, 10.44], [4.34, 14.92, 10.49], [1.72, 15.18, 11.6], [3.87, 12.19, 11.64], [1.33, 11.97, 12.14], [3.48, 8.97, 12.19], [0.88, 9.25, 13.28], [3.95, 14.24, 13.34], [1.27, 14.03, 13.83], [4.32, 11.02, 13.86], [1.67, 11.34, 15.01], [3.84, 8.26, 15.08], [1.28, 8.09, 15.49], [3.51, 13.05, 15.54], [3.97, 10.42, 16.67], [1.03, 13.51, 16.73], [1.27, 10.09, 17.2], [4.24, 14.96, 17.27], [3.61, 9.17, 18.73], [1.35, 12.17, 18.73], [6.06, 13.17, 16.51], [1.71, 15.55, 18.73], [4.19, 14.94, 20.19], [1.27, 10.11, 20.27], [3.94, 10.36, 20.82], [1.1, 13.57, 20.73], [3.63, 12.94, 21.91], [1.33, 8.08, 21.95], [3.9, 8.22, 22.42], [1.62, 11.39, 22.44], [4.26, 10.9, 23.63], [1.29, 14.0, 23.63], [3.96, 14.17, 24.13], [0.95, 9.27, 24.17], [3.57, 8.84, 25.3], [1.34, 11.93, 25.32], [3.89, 12.11, 25.84], [1.68, 15.18, 25.86], [4.3, 14.78, 27.0], [1.28, 9.86, 27.04], [3.95, 10.03, 27.52], [0.94, 13.11, 27.54], [3.56, 12.7, 28.7], [1.35, 15.78, 28.73], [3.9, 15.96, 29.22], [1.64, 11.08, 29.25], [4.23, 10.56, 30.39], [1.28, 13.71, 30.41], [3.94, 13.9, 30.91], [1.04, 9.05, 30.94], [-1.32, 4.27, 18.75]]}, "run_times": ["search for forms and paths on the learned potential PET-MAD, 3 runs (241 atoms): 41 to 17,064 s each on 16 vCPUs (AMD EPYC, Intel Xeon).", "r²SCAN relaxations of forms, paths and saddles in the DFT code, 119 runs (241 atoms): 56 to 12,180 s each on 16 vCPUs (AMD EPYC, AMD EPYC 9755, Intel Xeon, Intel Xeon 6975P-C, Intel Xeon Platinum 8488C).", "search for forms and paths on the learned potential PET-MAD, 43 runs (241 atoms): 2 to 7,760 s each on 8 vCPUs (AMD EPYC, Intel Xeon).", "r²SCAN relaxations of forms, paths and saddles in the DFT code, 2 runs (241 atoms): 3,379 to 11,079 s each on 32 vCPUs (Intel Xeon, Intel Xeon 6975P-C).", "r²SCAN single point, with a search for lower electronic states, in the DFT code, 20 runs (241 atoms): 22 to 40 s each on one H100.", "HSE06 stresses of the perfect crystal, for its lattice, in the DFT code (12 atoms): 40 s on 16 vCPUs (AMD EPYC).", "HSE06 single point, with a search for lower electronic states, in the DFT code, 7 runs (241 atoms): 55 to 246 s each on one H100.", "r²SCAN electronic permittivity of the perfect crystal (12 atoms): 41 s on 16 vCPUs (AMD EPYC).", "DD-PBE0 stresses of the perfect crystal, for its lattice, in the DFT code (12 atoms): 44 s on 16 vCPUs (AMD EPYC).", "DD-PBE0 single point, with a search for lower electronic states, in the DFT code, 7 runs (241 atoms): 61 to 82 s each on one H100.", "PBEsol stresses of the perfect crystal, for its lattice, in the DFT code (12 atoms): 12 s on 16 vCPUs (AMD EPYC).", "PBEsol single point, with a search for lower electronic states, in the DFT code, 6 runs (241 atoms): 14 to 24 s each on one H100.", "r²SCAN single point, with a search for lower electronic states, in the DFT code, 2 runs (240 atoms): 22 to 30 s each on one H200.", "HSE06 single point, with a search for lower electronic states, in the DFT code, 2 runs (240 atoms): 51 to 63 s each on one H200.", "DD-PBE0 single point, with a search for lower electronic states, in the DFT code, 2 runs (240 atoms): 63 to 66 s each on one H200.", "PBEsol single point, with a search for lower electronic states, in the DFT code, 2 runs (240 atoms): 16 s each on one H200.", "r²SCAN band edges of the perfect crystal (12 atoms): 7 s on 16 vCPUs (Intel Xeon).", "HSE06 band edges of the perfect crystal (12 atoms): 17 s on 16 vCPUs (AMD EPYC).", "DD-PBE0 band edges of the perfect crystal (12 atoms): 18 s on 16 vCPUs (AMD EPYC).", "PBEsol band edges of the perfect crystal (12 atoms): 7 s on 16 vCPUs (AMD EPYC).", "r²SCAN single point, with a search for lower electronic states, in the DFT code, 4 runs (241 atoms): 616 to 926 s each on 16 vCPUs (AMD EPYC 9755, Intel Xeon).", "PBEsol single point, with a search for lower electronic states, in the DFT code (241 atoms): 250 s on 16 vCPUs (AMD EPYC)."]}